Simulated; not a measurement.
{"formula": "Rh2MnGe", "space_group": "Fm-3m", "property": "cell", "units": {"volume": "Å³ per atom", "a": "Å"}, "notes": ["A calculated cell leaves out zero-point and thermal expansion, unless its method names them.", "The starting structure is a calculated one from the Materials Project, with 4 atoms in the primitive cell.", "Each ground state has the lowest of a few collinear magnetic orders, which needn't be the real crystal's.", "A method without structure_from relaxed the crystal itself. Its time sums all of its runs on this crystal, with any search of magnetic orders. A method with structure_from starts from that ground state, whose runs its time leaves out, and so does one with relaxed_again_from, which then relaxes the crystal by its own method. Runs on elements and free atoms, which many crystals share, are mostly left out too. Machines differ, so like runs' times can differ severalfold. K-points are counted before symmetry."], "calculated": {"learned potentials": [{"method": "MACE-MPA-0 (a learned potential that was trained on PBE), at its own relaxed structure and not DFT's", "program": "UPET 0.3.1; MACE 0.3.16; ASE 3.30", "calculation": "a look by learned potentials", "values": {"volume": 14.09}, "vCPU_hours": 0.36, "longest_run": "The learned potentials MACE-MPA-0, PET-MAD, PET-OMat and PET-OMATPES, relaxation in each (8 atoms): 40 s on 4 vCPUs (AMD EPYC)", "time_is_shared_with": ["PET-OMATPES", "PET-OMat"]}, {"method": "PET-OMat (a learned potential that was trained on PBE), at its own relaxed structure and not DFT's", "program": "UPET 0.3.1; MACE 0.3.16; ASE 3.30", "calculation": "a look by learned potentials", "values": {"volume": 13.99}, "vCPU_hours": 0.36, "longest_run": "The learned potentials MACE-MPA-0, PET-MAD, PET-OMat and PET-OMATPES, relaxation in each (8 atoms): 40 s on 4 vCPUs (AMD EPYC)", "time_is_shared_with": ["PET-OMATPES", "MACE-MPA-0"]}, {"method": "PET-OMATPES (a learned potential that was trained on r²SCAN), at its own relaxed structure and not DFT's", "program": "UPET 0.3.1; MACE 0.3.16; ASE 3.30", "calculation": "a look by learned potentials", "values": {"volume": 13.77}, "vCPU_hours": 0.36, "longest_run": "The learned potentials MACE-MPA-0, PET-MAD, PET-OMat and PET-OMATPES, relaxation in each (8 atoms): 40 s on 4 vCPUs (AMD EPYC)", "time_is_shared_with": ["PET-OMat", "MACE-MPA-0"]}], "the local density approximation": [{"method": "LDA", "program": "our DFT code", "values": {"volume": 12.99}, "magnetic_order": "antiferromagnetic", "vCPU_hours": 0.51, "longest_run": "Our DFT code, LDA relaxation (8 atoms, 392 k-points, spin-polarised, 10 steps): 54 s on 4 vCPUs (Intel Xeon)"}], "GGAs": [{"method": "AM05", "program": "VASP 6.6.1", "values": {"volume": 13.3}, "magnetic_order": "antiferromagnetic"}, {"method": "BLYP", "program": "our DFT code", "values": {"volume": 14.69}, "magnetic_order": "antiferromagnetic", "vCPU_hours": 0.52, "longest_run": "Our DFT code, BLYP relaxation (8 atoms, 288 k-points, spin-polarised, 8 steps): 45 s on 4 vCPUs (Intel Xeon)"}, {"method": "PBE", "program": "VASP 6.6.1", "values": {"volume": 13.95}, "magnetic_order": "antiferromagnetic"}, {"method": "PBE", "program": "our DFT code", "values": {"volume": 13.94}, "magnetic_order": "antiferromagnetic", "vCPU_hours": 0.44, "longest_run": "Our DFT code, PBE relaxation (8 atoms, 360 k-points, spin-polarised, 8 steps): 42 s on 4 vCPUs (Intel Xeon)"}, {"method": "PBEsol", "program": "our DFT code", "values": {"volume": 13.36}, "magnetic_order": "antiferromagnetic", "vCPU_hours": 0.59, "longest_run": "Our DFT code, PBEsol relaxation (8 atoms, 392 k-points, spin-polarised, 9 steps): 51 s on 4 vCPUs (Intel Xeon)"}, {"method": "PBEsol", "program": "VASP 6.6.1", "values": {"volume": 13.36}, "magnetic_order": "antiferromagnetic"}, {"method": "revPBE", "program": "our DFT code", "values": {"volume": 14.17}, "magnetic_order": "antiferromagnetic", "vCPU_hours": 0.46, "longest_run": "Our DFT code, revPBE relaxation (8 atoms, 384 k-points, spin-polarised, 5 steps): 37 s on 4 vCPUs (Intel Xeon)"}, {"method": "RPBE", "program": "our DFT code", "values": {"volume": 14.26}, "magnetic_order": "antiferromagnetic", "vCPU_hours": 0.5, "longest_run": "Our DFT code, RPBE relaxation (8 atoms, 384 k-points, spin-polarised, 7 steps): 40 s on 4 vCPUs (Intel Xeon)"}], "GGAs with dispersion forces": [{"method": "BEEF-vdW", "program": "VASP 6.6.1", "values": {"volume": 14.19}, "magnetic_order": "antiferromagnetic"}, {"method": "optB86b-vdW", "program": "VASP 6.6.1", "values": {"volume": 13.64}, "magnetic_order": "antiferromagnetic"}, {"method": "optB88-vdW", "program": "VASP 6.6.1", "values": {"volume": 13.93}, "magnetic_order": "antiferromagnetic"}, {"method": "PBE+D3", "program": "our DFT code", "values": {"volume": 13.51}, "magnetic_order": "antiferromagnetic", "vCPU_hours": 0.52, "longest_run": "Our DFT code, PBE+D3 relaxation (8 atoms, 360 k-points, spin-polarised, 9 steps): 45 s on 4 vCPUs (Intel Xeon)"}, {"method": "rev-vdW-DF2", "program": "VASP 6.6.1", "values": {"volume": 13.69}, "magnetic_order": "antiferromagnetic"}, {"method": "revPBE+D3", "program": "our DFT code", "values": {"volume": 13.34}, "magnetic_order": "antiferromagnetic", "vCPU_hours": 0.51, "longest_run": "Our DFT code, revPBE+D3 relaxation (8 atoms, 384 k-points, spin-polarised, 5 steps): 36 s on 4 vCPUs (Intel Xeon)"}, {"method": "rVV10", "program": "VASP 6.6.1", "values": {"volume": 14.23}, "magnetic_order": "antiferromagnetic"}, {"method": "vdW-DF-cx", "program": "VASP 6.6.1", "values": {"volume": 13.45}, "magnetic_order": "antiferromagnetic"}, {"method": "vdW-DF2", "program": "VASP 6.6.1", "values": {"volume": 15.18}, "magnetic_order": "antiferromagnetic"}, {"method": "vdW-DF3-opt2", "program": "VASP 6.6.1", "values": {"volume": 13.63}, "magnetic_order": "antiferromagnetic"}], "meta-GGAs": [{"method": "LAK", "program": "VASP 6.6.1", "values": {"volume": 14.41, "a": 6.132}, "magnetic_order": "ferromagnetic"}, {"method": "MS2", "program": "VASP 6.6.1", "notes": ["In our tests on magnetic metals, MS2's runs in VASP on one structure settled in states up to 0.17 eV per atom apart."], "values": {"volume": 13.55, "a": 6.008}, "magnetic_order": "ferromagnetic"}, {"method": "OFR2", "program": "VASP 6.6.1", "values": {"volume": 13.46}, "magnetic_order": "antiferromagnetic"}, {"method": "revTPSS", "program": "VASP 6.6.1", "values": {"volume": 13.42}, "magnetic_order": "antiferromagnetic"}, {"method": "r²SCAN", "program": "our DFT code", "values": {"volume": 13.75, "a": 6.036}, "magnetic_order": "ferromagnetic", "vCPU_hours": 0.3, "longest_run": "Our DFT code, r²SCAN relaxation (8 atoms, 384 k-points, spin-polarised, 5 steps): 18 s on 16 vCPUs (Intel Xeon)"}, {"method": "r²SCAN", "program": "VASP 6.6.1", "values": {"volume": 13.76, "a": 6.039}, "magnetic_order": "ferromagnetic"}, {"method": "r²SCAN", "program": "ABINIT 10.8.3", "values": {"volume": 13.81, "a": 6.046}, "magnetic_order": "ferromagnetic"}, {"method": "r²SCAN+D3", "program": "our DFT code", "values": {"volume": 13.56, "a": 6.009}, "magnetic_order": "ferromagnetic", "vCPU_hours": 0.39, "longest_run": "Our DFT code, r²SCAN+D3 single point (16 atoms, 216 k-points, spin-polarised, light settings): 35 s on 4 vCPUs (Intel Xeon)"}, {"method": "r²SCAN+D4", "program": "our DFT code", "values": {"volume": 13.62, "a": 6.017}, "magnetic_order": "ferromagnetic", "vCPU_hours": 0.4, "longest_run": "Our DFT code, r²SCAN+D4 single point (8 atoms, 810 k-points, spin-polarised): 32 s on 4 vCPUs (Intel Xeon)"}, {"method": "r²SCAN+rVV10", "program": "our DFT code", "values": {"volume": 13.61, "a": 6.016}, "magnetic_order": "ferromagnetic", "vCPU_hours": 0.37, "longest_run": "Our DFT code, r²SCAN+rVV10 single point (16 atoms, 128 k-points, spin-polarised, light settings): 26 s on 4 vCPUs (Intel Xeon)"}, {"method": "SCAN", "program": "VASP 6.6.1", "values": {"volume": 13.57, "a": 6.011}, "magnetic_order": "ferromagnetic"}], "hybrid functionals": [{"method": "B3LYP", "program": "our DFT code", "values": {"volume": 14.39, "a": 6.13}, "magnetic_order": "ferromagnetic", "vCPU_hours": 7.6, "longest_run": "Our DFT code, B3LYP relaxation (8 atoms, 256 k-points, spin-polarised, 6 steps): 9.3 min on 16 vCPUs (AMD EPYC)"}, {"method": "HSE06", "program": "our DFT code", "values": {"volume": 13.77, "a": 6.04}, "magnetic_order": "ferromagnetic", "vCPU_hours": 6.4, "longest_run": "Our DFT code, HSE06 relaxation (8 atoms, 256 k-points, spin-polarised, 5 steps): 14 min on 16 vCPUs (AMD EPYC)"}, {"method": "HSE06+D3", "program": "our DFT code", "values": {"volume": 13.26, "a": 5.965}, "magnetic_order": "ferromagnetic", "vCPU_hours": 5.8, "longest_run": "Our DFT code, HSE06+D3 relaxation (8 atoms, 256 k-points, spin-polarised, 6 steps): 11 min on 16 vCPUs (Intel Xeon)"}, {"method": "HSEsol", "program": "our DFT code", "values": {"volume": 13.42, "a": 5.988}, "magnetic_order": "ferromagnetic", "vCPU_hours": 8.6, "longest_run": "Our DFT code, HSEsol relaxation (8 atoms, 256 k-points, spin-polarised, 6 steps): 20 min on 16 vCPUs (AMD EPYC)"}, {"method": "PBE0", "program": "our DFT code", "values": {"volume": 13.77, "a": 6.039}, "magnetic_order": "ferromagnetic", "vCPU_hours": 5.8, "longest_run": "Our DFT code, PBE0 relaxation (8 atoms, 256 k-points, spin-polarised, 6 steps): 8.6 min on 16 vCPUs (AMD EPYC)"}, {"method": "r²SCAN0", "program": "our DFT code", "values": {"volume": 13.62, "a": 6.017}, "magnetic_order": "ferromagnetic", "vCPU_hours": 9.4, "longest_run": "Our DFT code, r²SCAN0 relaxation (8 atoms, 256 k-points, spin-polarised, 6 steps): 18 min on 16 vCPUs (Intel Xeon)"}, {"method": "r²SCANh", "program": "our DFT code", "values": {"volume": 13.69, "a": 6.029}, "magnetic_order": "ferromagnetic", "vCPU_hours": 6.2, "longest_run": "Our DFT code, r²SCANh relaxation (8 atoms, 256 k-points, spin-polarised, 4 steps): 6.7 min on 16 vCPUs (AMD EPYC)"}]}, "without_a_value": [{"methods": ["PBE+U in our DFT code"], "why": "Our set-up doesn't run it: PBE+U's Hubbard U and elements' energies were fitted to oxides, and don't hold in an alloy."}, {"methods": ["r²SCAN-L in VASP"], "why": "Our set-up doesn't run it."}], "notes_on_the_results": {"notes_on_several_methods": [{"methods": ["LDA", "AM05", "BLYP", "PBE", "PBEsol", "revPBE", "RPBE", "BEEF-vdW", "optB86b-vdW", "optB88-vdW", "PBE+D3", "rev-vdW-DF2", "revPBE+D3", "rVV10", "vdW-DF-cx", "vdW-DF2", "vdW-DF3-opt2", "OFR2", "revTPSS"], "note": "Its relaxed structure has space group I4/mmm."}]}}